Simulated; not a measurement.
{"formula": "BN", "space_group": "F-43m", "property": "a dopant's or impurity's charge states, levels and formation energy", "of": {"defect": "Ag on B's site"}, "series": ["Guests on B's site in BN (F-43m)", "Ag on B's site in different crystals"], "results": {"r²SCAN": {"method": {"name": "r²SCAN supercell at one k-point, searched from several starting structures in PBEsol, corrected for its size, and set against HSE06's band edges, with the energies of the states that are stable or nearly so from a larger supercell of 280 atoms", "program": "VASP 6.6.1 for the supercells and the alignment of the band edges, and our DFT code for the host's permittivities, gap in HSE06 and competing phases, with our own scripts for the search, the relaxations and the size correction", "known_error": "As it's run here, against 33 measured levels of 4d and 5d metals on a site (21 in Si or Ge), this method was 0.18 eV off on average, or 14% of the gap (35% at worst), and mostly too high, where guessing mid-gap is 26% off. Any that it didn't find in the gap (5) count as at its edge. That passed our mark. The tests of the method as it's run here weren't blind: the calculation, and our rules for which values count, were refined after results on those cases had been seen, though nothing was fitted to them. Localised holes have come out as much as 0.8 eV too deep, which for Zn in Ga₂O₃ was 108% of the measured depth. Formation energies were checked only for 8 interstitial 3d metals in Si, and were 0.43 eV (16%) from measured ones on average, and mostly too low.", "formation_energies": "They are VASP's, all lowered by 0.12 eV, which is our DFT code's difference from it on single points at a charge of −2, each with its own elements. That is because VASP's PAW files here are lighter."}, "values": {"host_band_gap_in_HSE06_eV": 5.79, "stable_charges": [0, -1, -2], "further_charges_may_be_stable": true, "transition_levels": [{"charges": "0/-1", "above_valence_band_eV": null, "below_conduction_band_eV": null}, {"charges": "-1/-2", "rests_on": "the carrier's orbital in the distorted cell without it, which avoids self-interaction", "above_valence_band_eV": 3.72, "below_conduction_band_eV": 2.07, "kind": "hole localised at the defect"}], "formation_energy_with_fermi_level_at_valence_band_top_eV": {"0": null, "-1": 14.55, "-2": 18.26}, "formation_energy_with_fermi_level_in_mid_gap_eV": null, "growth_for_these_energies": {"favours_the_defect": "most", "chemical_potentials_from_elements_at_0_K_eV": {"Ag": 0.0, "B": -1.6}, "in_equilibrium_with": ["elemental Ag", "N₂ gas at 1000 K and 1 bar"]}, "unpaired_electrons": {"0": 2, "-1": 1, "-2": 0}, "capture_of_a_carrier": {"charge_before": -1, "captures": "electron", "zero_phonon_line_eV": 2.07, "relaxation_energy_eV": 0.43, "mean_phonon_energy_meV": 141, "huang_rhys_factor": 3.0, "classical_barrier_to_nonradiative_capture_eV": 1.59, "emission_peak_if_radiative_eV": 1.65, "emission_width_at_300_K_eV": 0.58}}, "bader_charges": {"method": "Bader's partition of r²SCAN's density in our DFT code, on VASP's structures and spins, in units of e. They are usually much smaller than formal charges.", "by_the_cell's_charge": {"+2": {"guest": 0.97, "atom_that_it_replaces": 2.26, "nearest_neighbours": [{"element": "N", "count": 4, "mean_charge": -1.8, "in_the_perfect_crystal": -2.26}]}, "+1": {"guest": 0.91, "atom_that_it_replaces": 2.26, "nearest_neighbours": [{"element": "N", "count": 4, "mean_charge": -1.87, "in_the_perfect_crystal": -2.26}]}, "0": {"guest": 0.82, "atom_that_it_replaces": 2.26, "nearest_neighbours": [{"element": "N", "count": 4, "mean_charge": -2.0, "in_the_perfect_crystal": -2.26}]}, "−2": {"guest": 0.51, "atom_that_it_replaces": 2.26, "nearest_neighbours": [{"element": "N", "count": 4, "mean_charge": -2.24, "in_the_perfect_crystal": -2.26}]}}}, "second_code": {"method": "Our DFT code repeated the stable states in r²SCAN as single points on VASP's structures and spins, with its own PAW files and its own energies of the elements. It then searched each for a lower electronic state, with the spin free and the atoms held. The structures, the band edges, any change in a larger supercell and any hydrogen-like estimate are taken from the first calculation, so those aren't checked. For a localised carrier only the closed shell at its structure was repeated, since its energy is taken from that.", "levels_above_valence_band": {"(−1/−2)": {"VASP_eV": 3.72, "dft_eV": 3.69, "difference_as_percent_of_the_gap": -0.5}}, "search_by_charge": {"+2": "It found no state more than 0.05 eV lower.", "+1": "It found no state more than 0.05 eV lower.", "0": "It found no state more than 0.05 eV lower.", "−2": "It found no state more than 0.05 eV lower."}}}, "HSE06": {"method": {"name": "HSE06 supercell at one k-point, with the atoms relaxed from where r²SCAN left them after a search in PBEsol, and corrected for its size, with r²SCAN's changes of energy in a larger supercell of 280 atoms", "program": "Our DFT code, after the semilocal runs in VASP 6.6.1, with our own scripts for the search, the relaxations and the size correction", "known_error": "As it's run here, against 33 measured levels of 4d and 5d metals on a site (21 in Si or Ge), this method was 0.12 eV off on average, or 10% of the gap (32% at worst), and mostly too high, where guessing mid-gap is 26% off. Any that it didn't find in the gap (6) count as at its edge. That passed our mark. The tests of the method as it's run here weren't blind: the calculation, and our rules for which values count, were refined after results on those cases had been seen, though nothing was fitted to them. It usually binds a localised hole less deeply than the study in r²SCAN does."}, "values": {"host_band_gap_eV": 5.79, "stable_charges": null, "transition_levels": [{"charges": "+1/0", "above_valence_band_eV": null, "below_conduction_band_eV": null}, {"charges": "0/-1", "above_valence_band_eV": null, "below_conduction_band_eV": null}, {"charges": "-1/-2", "above_valence_band_eV": 3.28, "below_conduction_band_eV": 2.51}], "capture_of_a_carrier": {"charge_before": -1, "captures": "electron", "zero_phonon_line_eV": 2.51, "relaxation_energy_eV": 0.44, "mean_phonon_energy_meV": 140, "huang_rhys_factor": 3.1, "classical_barrier_to_nonradiative_capture_eV": 2.46, "emission_peak_if_radiative_eV": 2.07, "emission_width_at_300_K_eV": 0.59}}}, "DD-RSH-CAM": {"method": {"name": "DD-RSH-CAM supercell at one k-point, with the atoms relaxed from where r²SCAN left them after a search in PBEsol, and corrected for its size, with r²SCAN's changes of energy in a larger supercell of 280 atoms", "program": "Our DFT code, after the semilocal runs in VASP 6.6.1, with our own scripts for the search, the relaxations and the size correction", "known_error": "As it's run here, against 31 measured levels of 4d and 5d metals on a site (21 in Si or Ge), this method was 0.17 eV off on average, or 13% of the gap (32% at worst), and mostly too high, where guessing mid-gap is 25% off. Any that it didn't find in the gap (6) count as at its edge. That passed our mark. It gave no value for 2 more. The tests of the method as it's run here weren't blind: the calculation, and our rules for which values count, were refined after results on those cases had been seen, though nothing was fitted to them. Localised holes have come out over 1 eV too deep, which for Li in MgO is over 150% of the measured depth."}, "values": {"host_band_gap_eV": 6.54, "stable_charges": null, "transition_levels": [{"charges": "+1/0", "above_valence_band_eV": null, "below_conduction_band_eV": null}, {"charges": "0/-1", "above_valence_band_eV": null, "below_conduction_band_eV": null}, {"charges": "-1/-2", "above_valence_band_eV": 3.7, "below_conduction_band_eV": 2.84}], "capture_of_a_carrier": {"charge_before": -1, "captures": "electron", "zero_phonon_line_eV": 2.84, "relaxation_energy_eV": 0.46, "mean_phonon_energy_meV": 141, "huang_rhys_factor": 3.2, "classical_barrier_to_nonradiative_capture_eV": 3.08, "emission_peak_if_radiative_eV": 2.38, "emission_width_at_300_K_eV": 0.6}}}}, "agreement": "This defect has no settled list of stable charges in HSE06 or DD-RSH-CAM, so the functionals aren't compared on those, or on whether it has donor or acceptor levels. The one level that can be compared is (−1/−2): r²SCAN, HSE06 and DD-RSH-CAM put it 64%, 57% and 57% of the way up their gaps, and differ by 7% of the gap. Levels that aren't settled in r²SCAN, HSE06 and DD-RSH-CAM are left out of this comparison, and may differ more. These results aren't independent: the hybrids start from r²SCAN's structures and spins, or from each other's, and try no other charge, and r²SCAN takes HSE06's band edges.", "explaining_quantities": {"about": "These are for the first supercell, and the charges that came out stable, except those whose energy is only an estimate. Each functional relaxes from the last one's structure, and stops once it's predicted to gain under 8 meV more (16 in r²SCAN, after its first step), so distances may be a few hundredths of an Å off its own minimum, or still the last one's. One k-point can split bonds that should be equal, by as much as 6% for a soft centre in a narrow gap, and so a splitting of that size doesn't show a real distortion. A guest's move off its site may be false too. Orbitals are Kohn–Sham ones at the supercell's one k-point, which misses the band edges, and count from that functional's own valence-band top with no correction for the cell's charge, so they aren't transition levels. The nearest atoms needn't all be bonded.", "host_band_edges_on_r²SCAN's_structure_with_the_mean_potentials_aligned": {"r²SCAN": {"valence_band_top_eV": 0.0, "conduction_band_bottom_eV": 4.98}, "HSE06": {"valence_band_top_eV": -0.7, "conduction_band_bottom_eV": 5.09}}, "host_static_permittivity_in_r²SCAN_principal_values": [6.9, 6.9, 6.9], "r²SCAN": {"moments_and_shares": "within VASP's atomic spheres", "nearest_atoms_of_the_replaced_atom_Å": {"N": [1.56, 1.56, 1.56, 1.56]}, "by_charge": {"+2": {"is_settled": false, "nearest_atoms_Å": {"N": [1.9, 1.9, 1.93, 1.93]}, "guest_off_its_site_Å": 0.0, "largest_move_of_a_host_atom_Å": 0.37, "the_cell's_moment_μB": 2, "moment_on_the_guest_μB": 0.46, "highest_filled_orbital": {"eV": -0.11, "percent_on_the_guest": 23}, "lowest_empty_orbital": {"eV": 0.23, "percent_on_the_guest": 22}}, "+1": {"is_settled": false, "no_atom_moved_in_this_functional": true, "nearest_atoms_Å": {"N": [1.91, 1.91, 1.91, 1.91]}, "guest_off_its_site_Å": 0.01, "largest_move_of_a_host_atom_Å": 0.36, "the_cell's_moment_μB": 3, "moment_on_the_guest_μB": 0.7, "highest_filled_orbital": {"eV": 0.27, "percent_on_the_guest": 23}, "lowest_empty_orbital": {"eV": 1.09, "percent_on_the_guest": 35}}, "0": {"is_settled": false, "nearest_atoms_Å": {"N": [1.91, 1.92, 1.92, 1.93]}, "guest_off_its_site_Å": 0.05, "largest_move_of_a_host_atom_Å": 0.38, "the_cell's_moment_μB": 2, "moment_on_the_guest_μB": 0.52, "highest_filled_orbital": {"eV": 1.26, "percent_on_the_guest": 37}, "lowest_empty_orbital": {"eV": 1.75, "percent_on_the_guest": 35}}, "-1": {"nearest_atoms_Å": {"N": [1.91, 1.91, 1.94, 1.94]}, "guest_off_its_site_Å": 0.01, "largest_move_of_a_host_atom_Å": 0.38, "percent_of_the_trapped_carrier_on_the_guest": 44}, "-2": {"nearest_atoms_Å": {"N": [1.95, 1.95, 1.95, 1.95]}, "guest_off_its_site_Å": 0.01, "largest_move_of_a_host_atom_Å": 0.39, "the_cell's_moment_μB": 0, "highest_filled_orbital": {"eV": 2.57, "percent_on_the_guest": 41}, "lowest_empty_orbital": {"eV": 5.96, "percent_on_the_guest": 2}}}}, "HSE06": {"moments_and_shares": "Hirshfeld's and Voronoi's, in our DFT code", "nearest_atoms_of_the_replaced_atom_Å": {"N": [1.56, 1.56, 1.56, 1.56]}, "by_charge": {"+1": {"is_settled": false, "nearest_atoms_Å": {"N": [1.91, 1.91, 1.91, 1.91]}, "guest_off_its_site_Å": 0.01, "largest_move_of_a_host_atom_Å": 0.35, "the_cell's_moment_μB": 3, "moment_on_the_guest_μB": 0.69, "highest_filled_orbital": {"eV": 0.13, "percent_on_the_guest": 14}, "lowest_empty_orbital": {"eV": 1.97, "percent_on_the_guest": 24}}, "0": {"is_settled": false, "nearest_atoms_Å": {"N": [1.91, 1.91, 1.92, 1.92]}, "guest_off_its_site_Å": 0.05, "largest_move_of_a_host_atom_Å": 0.38, "the_cell's_moment_μB": 2, "moment_on_the_guest_μB": 0.54, "highest_filled_orbital": {"eV": 1.21, "percent_on_the_guest": 23}, "lowest_empty_orbital": {"eV": 2.54, "percent_on_the_guest": 26}}, "-1": {"is_settled": false, "nearest_atoms_Å": {"N": [1.91, 1.91, 1.93, 1.94]}, "guest_off_its_site_Å": 0.02, "largest_move_of_a_host_atom_Å": 0.38, "the_cell's_moment_μB": 1, "moment_on_the_guest_μB": 0.32, "highest_filled_orbital": {"eV": 1.91, "percent_on_the_guest": 24}, "lowest_empty_orbital": {"eV": 3.15, "percent_on_the_guest": 30}}, "-2": {"is_settled": false, "nearest_atoms_Å": {"N": [1.94, 1.94, 1.94, 1.94]}, "guest_off_its_site_Å": 0.01, "largest_move_of_a_host_atom_Å": 0.38, "the_cell's_moment_μB": 0, "highest_filled_orbital": {"eV": 2.52, "percent_on_the_guest": 29}, "lowest_empty_orbital": {"eV": 6.79, "percent_on_the_guest": 1}}}}, "DD-RSH-CAM": {"moments_and_shares": "Hirshfeld's and Voronoi's, in our DFT code", "nearest_atoms_of_the_replaced_atom_Å": {"N": [1.56, 1.56, 1.56, 1.56]}, "by_charge": {"+1": {"is_settled": false, "nearest_atoms_Å": {"N": [1.91, 1.91, 1.91, 1.91]}, "guest_off_its_site_Å": 0.01, "largest_move_of_a_host_atom_Å": 0.35, "the_cell's_moment_μB": 3, "moment_on_the_guest_μB": 0.67, "highest_filled_orbital": {"eV": 0.0, "percent_on_the_guest": 11}, "lowest_empty_orbital": {"eV": 2.93, "percent_on_the_guest": 23}}, "0": {"is_settled": false, "nearest_atoms_Å": {"N": [1.91, 1.91, 1.92, 1.92]}, "guest_off_its_site_Å": 0.05, "largest_move_of_a_host_atom_Å": 0.38, "the_cell's_moment_μB": 2, "moment_on_the_guest_μB": 0.53, "highest_filled_orbital": {"eV": 1.26, "percent_on_the_guest": 21}, "lowest_empty_orbital": {"eV": 3.42, "percent_on_the_guest": 26}}, "-1": {"is_settled": false, "nearest_atoms_Å": {"N": [1.91, 1.91, 1.93, 1.94]}, "guest_off_its_site_Å": 0.02, "largest_move_of_a_host_atom_Å": 0.38, "the_cell's_moment_μB": 1, "moment_on_the_guest_μB": 0.33, "highest_filled_orbital": {"eV": 1.93, "percent_on_the_guest": 22}, "lowest_empty_orbital": {"eV": 4.05, "percent_on_the_guest": 30}}, "-2": {"is_settled": false, "nearest_atoms_Å": {"N": [1.94, 1.94, 1.95, 1.95]}, "guest_off_its_site_Å": 0.01, "largest_move_of_a_host_atom_Å": 0.38, "the_cell's_moment_μB": 0, "highest_filled_orbital": {"eV": 2.47, "percent_on_the_guest": 27}, "lowest_empty_orbital": {"eV": 7.57, "percent_on_the_guest": 1}}}}}, "structure": {"host": {"relaxed_in": "r²SCAN", "relaxed_by": "our DFT code", "cell": {"a": 3.61}, "sites": [["B", "4a", 0, 0, 0], ["N", "4c", 0.25, 0.25, 0.25]], "starting_structure": "a measured one from the Crystallography Open Database"}, "defect_in_r²SCAN": {"supercell_vectors_Å": [[-7.219, 0.0, 7.219], [0.0, 7.219, 7.219], [-7.219, 7.219, 0.0]], "the_16_nearest_atoms_from_the_guest_by_charge_Å": {"+2, not settled": [["N", 1.09, 1.09, 1.1], ["N", -1.09, -1.09, 1.1], ["N", 1.11, -1.11, -1.12], ["N", -1.11, 1.11, -1.12], ["B", -1.84, -1.85, -0.01], ["B", 1.85, 1.84, -0.01], ["B", -1.86, 0.0, 1.85], ["B", 0.0, 1.86, 1.85], ["B", 1.86, 0.0, 1.85], ["B", 0.0, -1.86, 1.85], ["B", -1.86, 1.86, -0.02], ["B", 1.86, -1.86, -0.02], ["B", -0.01, 1.86, -1.87], ["B", 0.01, -1.86, -1.87], ["B", -1.86, 0.0, -1.87], ["B", 1.86, 0.0, -1.87]], "+1, not settled": [["N", -1.11, -1.11, 1.09], ["N", 1.11, 1.11, 1.09], ["N", 1.1, -1.1, -1.12], ["N", -1.1, 1.1, -1.12], ["B", -1.85, -0.01, 1.84], ["B", 1.85, 0.01, 1.84], ["B", 0.01, 1.85, 1.84], ["B", -0.01, -1.85, 1.84], ["B", 1.85, -1.85, -0.02], ["B", -1.85, 1.85, -0.03], ["B", -1.85, -1.85, -0.01], ["B", 1.85, 1.85, -0.01], ["B", 0.01, -1.85, -1.86], ["B", -1.85, 0.01, -1.86], ["B", 1.85, -0.01, -1.86], ["B", -0.01, 1.85, -1.86]], "0, not settled": [["N", -1.13, 1.14, -1.04], ["N", 1.14, -1.14, -1.05], ["N", 1.09, 1.1, 1.14], ["N", -1.09, -1.1, 1.14], ["B", -1.85, 0.04, -1.79], ["B", -0.04, 1.85, -1.79], ["B", 1.85, -0.04, -1.79], ["B", 0.04, -1.85, -1.79], ["B", -1.84, -1.85, 0.06], ["B", 1.85, 1.84, 0.06], ["B", -1.86, 1.86, 0.02], ["B", 1.86, -1.86, 0.02], ["B", -1.84, -0.01, 1.89], ["B", 0.02, 1.85, 1.89], ["B", 1.85, 0.01, 1.89], ["B", -0.01, -1.85, 1.89]], "-1": [["N", 1.09, 1.09, 1.13], ["N", -1.08, -1.09, 1.14], ["N", -1.11, 1.13, -1.11], ["N", 1.12, -1.12, -1.11], ["B", -1.83, -1.83, 0.05], ["B", -1.83, 0.05, -1.83], ["B", 1.83, 1.83, 0.04], ["B", -1.83, 1.84, -0.03], ["B", 0.05, -1.84, -1.83], ["B", 1.84, -0.05, -1.83], ["B", 1.84, -1.83, -0.03], ["B", -0.04, 1.84, -1.83], ["B", -1.83, -0.02, 1.86], ["B", 1.84, 0.02, 1.86], ["B", -0.02, -1.84, 1.86], ["B", 0.02, 1.84, 1.86]], "-2": [["N", 1.13, -1.13, -1.12], ["N", -1.13, 1.13, -1.12], ["N", -1.12, -1.12, 1.13], ["N", 1.12, 1.12, 1.13], ["B", -1.83, 0.04, -1.82], ["B", 0.05, -1.83, -1.82], ["B", 1.83, -0.05, -1.82], ["B", -0.05, 1.83, -1.82], ["B", -1.83, -1.83, 0.06], ["B", -1.83, 1.83, -0.03], ["B", 1.83, -1.83, -0.03], ["B", 1.83, 1.83, 0.06], ["B", -1.83, -0.04, 1.84], ["B", -0.04, -1.83, 1.84], ["B", 0.05, 1.83, 1.84], ["B", 1.83, 0.05, 1.84]]}}}, "notes": {"on all the methods": ["Charges from +4 to −4 were calculated, in a supercell of 128 atoms whose images lie 10.2 Å apart. There, at one mean-value k-point, away from Γ, VASP relaxed 48 defect structures with PBEsol, and then, with r²SCAN, the best at each charge that the defect held. A relaxation stops, often at its first step in the second functional, once it is predicted to gain under 4 meV more in the first or 8 meV in the second (16 after its first step), and that gain is counted. One that runs out of steps may have up to 50 meV left. The size correction (after Kumagai and Oba) uses a static permittivity of 6.9. Of the structures in PBEsol, 20 began from random distortions, at charges of +2, +1, 0, −1 and −2. Where PBEsol left other forms near the best there, the lowest few were relaxed in r²SCAN too. That stage found no clearly lower state that is counted.", "At a charge of −2 the larger supercell changed the energy by far more than is usual, so the two cells may have relaxed to different structures, and the energies and levels there are less sure.", "Only the nearest neighbours are listed, so longer bonds may be left out.", "Every value leaves out spin–orbit coupling, which in r²SCAN hardly changes the host's gap.", "The host was relaxed with its symmetry kept. On a coarser k-mesh that both codes took, VASP's gap with the supercell's PAW files differs from our DFT code's in HSE06 by −0.008 eV (−0.1%), and in DD-RSH-CAM by −0.005 eV (−0.1%).", "DD-RSH-CAM's share of exact exchange comes from the electronic permittivity in r²SCAN, and wasn't made self-consistent. Fitted to the screening in the random-phase approximation on r²SCAN's bands, its inverse range is 1.65 Å⁻¹.", "The search can still miss a lower structure. In 91 settled defects of a random sample, twelve further random starting structures at each charge that they held lowered the least energy at some Fermi level by over 0.1 eV in 11, in r²SCAN's first supercell. The median of those falls was 0.4 eV (17% of the gap), and the largest 1.9 eV. Counting unstable charges too, 27 of 424 states fell by over 0.1 eV. This record's values include no such further random structures.", "To scale any error here, 0.1 eV is 1.7% of this crystal's gap in HSE06. The tests and other runs of ours that the methods' notes cite mostly used earlier builds of the programs."], "on r²SCAN": ["Aligned by the mean electrostatic potential, HSE06's valence-band top lies 0.70 eV below r²SCAN's, and its conduction-band bottom 0.11 eV above r²SCAN's, whose gap is 4.98 eV with the supercell's settings. Unless it is said below, a deep level stays put while those edges move, so its depth changes by that edge's shift.", "With r²SCAN, VASP also relaxed the states that are stable or nearly so in a larger supercell, of 280 atoms whose images lie 13.0 Å apart, and corrected them likewise. That changed their energies by −0.26 eV at +1, −0.18 eV at 0, −0.35 eV at −1, −0.30 eV at −1 with the hole trapped and −0.63 eV at −2. One more state was run in that cell, but at a charge of +2, a carrier that was held in the first cell didn't stay localised there by our test, which can be too strict, so its energy is less sure. The results include those changes, while the structures are the first cell's. Any other charge takes the change of the nearest one that was repeated without a trapped carrier. Counting from the valence-band top, the first cell alone gave (+2/+1) at 0.20 eV; (+1/0) at 1.61 eV; (0/−1) unsettled at 2.65 eV; (−1/−2) at 4.05 eV. Not all of that is settled. A still larger cell might move (−1/−2) and the formation energy by up to as much again, either way.", "At the level (−1/−2) the hole is localised on and around one Ag (one with 4 N neighbours). Its energy is taken from the orbital that it empties, in the distorted cell with that orbital filled, since r²SCAN would spread it out, and moves with the valence-band top from r²SCAN to HSE06.", "At a charge of −2, it has 4 N at 1.95 Å, where B had 4 N at 1.56 Å. At a charge of 0, with two unpaired electrons and 59% of the atoms' spin on one Ag and two N, it has 4 N at 1.92 Å, where B had 4 N at 1.56 Å. At a charge of +1, with three unpaired electrons and 71% of the atoms' spin on one Ag and four N, it has 4 N at 1.91 Å, where B had 4 N at 1.56 Å. At a charge of +2, with two unpaired electrons and 60% of the atoms' spin on one Ag and two N, it has 4 N at 1.90 to 1.93 Å, where B had 4 N at 1.56 Å. At a charge of −1 the defect has the localised hole. 44% of its orbital is on one Ag, with 35% in all on two N nearby. The Ag's 4 bonds to N, of 1.95 Å, shorten by between 0.01 and 0.04 Å.", "At a charge of −1 the defect can capture an electron from the conduction-band bottom, which frees 2.07 eV. The atoms then move, by 0.4 amu^½ Å in mass-weighted distance, and give 0.43 eV to phonons, so the emission peaks at 1.65 eV. That relaxation includes its change of +0.02 eV from the first supercell to the larger one in r²SCAN, since that cell changed the two charges' energies unequally. Of the first supercell's 0.41 eV, 0.17 eV is the correction for the cell's size, mostly for the ions' polarisation beyond it. The motion and its forces are only those within the cell. By the forces that set off that motion, the phonons' mean energy is 141 meV, and so the Huang–Rhys factor is 3.0. That makes the band 0.58 eV wide at half its height in the cold, and 0.58 eV at 300 K. The two states' parabolas cross 1.6 eV up, which is the classical barrier to capture without light. Any error in HSE06's gap passes into these energies. Stiff modes rule the phonons' mean energy, so the Huang–Rhys factor is a lower bound. This isn't the light of a transition within Ag's own d or f shells, which wasn't calculated. In our tests of an earlier version of this method in GaN, emission peaks were 0.15 to 0.9 eV too low, or 4 to 26% of its gap.", "Where Ag has a partly filled d or f shell, its levels are less sure, since r²SCAN misplaces such a shell.", "At a charge of 0 the second hole comes out 1.18 eV less deep than the first, but from plain r²SCAN, which tends to spread such carriers. So that charge may well lie lower, and its energy and levels aren't settled. That charge may be the lowest in mid-gap, so the energy there isn't settled. Whether a charge more positive than 0 is stable isn't known, since that turns on an energy that this method can't give.", "These numbers aren't settled, and are only for information. With the Fermi level at the valence-band top, the formation energy came out at 10.76 eV at a charge of +3, 10.12 eV at +2, 10.32 eV at +1 and 12.01 eV at 0. Counted from the valence-band top, the runs put the level (+2/+1) at 0.20 eV, the level (+1/0) at 1.69 eV and the level (0/−1) at 2.54 eV. In mid-gap the formation energy came out at 11.65 eV.", "No formation energy is given at a charge of +4, where the spin that lay lowest in PBEsol had some of its charge in a band, so that the one that was kept may be an excited state.", "N₂ is taken as no richer than at 1000 K and 1 bar, and all else is at 0 K.", "The supercell's shape and volume were held, and the strain around this Ag reaches its images, so the formation energies may be too high or too low.", "HSE06 often makes so wide a gap too narrow, by a few tenths of an eV or, in the widest, by over 2 eV, so levels may lie further from one edge or both than is given, and one just inside the true gap may be missed. The edges' error also passes into the formation energies of charged states, and of those with a shallow or localised carrier.", "The chemical potentials rest on energies at 0 K in r²SCAN, by our DFT code, of the elements, the host and any competing phases, each relaxed within its symmetry and searched for lower magnetic states in small cells. Those phases were picked from lists of known and predicted crystals by earlier calculations and learned potentials' estimates, so one may have been missed. Unmeasured cells that seem to be only the host with a little of the guest weren't counted."], "on HSE06": ["Our DFT code then relaxed the perfect cell and nine of the defect's structures in HSE06, on the same lattice. The perfect cell's atoms hardly moved. The valence-band top is the perfect cell's highest level, moved by HSE06's step from its k-point to the true top, and the gap of 5.8 eV is HSE06's by our DFT code.", "The study in r²SCAN has these doubts. At a charge of 0 the second hole comes out 1.18 eV less deep than the first, but from plain r²SCAN, which tends to spread such carriers. So that charge may well lie lower, and its energy and levels aren't settled. That charge may be the lowest in mid-gap, so the energy there isn't settled. Whether a charge more positive than 0 is stable isn't known, since that turns on an energy that this method can't give. The hybrid started only from its structures, so a level beside a charge of 0 isn't settled here either.", "At each structure's end our DFT code searched for a lower electronic state, with the net spin free. The atoms were held in that search, so it can miss a state that is lower only once they have moved. For the states that count it found none more than 0.03 eV lower.", "With r²SCAN, VASP also relaxed the states that are stable or nearly so in a larger supercell, of 280 atoms whose images lie 13.0 Å apart, and corrected them likewise. That changed their energies by −0.26 eV at +1, −0.18 eV at 0, −0.30 eV at −1 and −0.63 eV at −2. One more state was run in that cell, but at a charge of +2, a carrier that was held in the first cell didn't stay localised there by our test, which can be too strict, so its energy is less sure. HSE06 wasn't run in that cell, and its energies at those charges are given the same changes. A still larger cell might move a level by up to as much again, either way. Any other charge takes the change of the nearest one that was repeated without a trapped carrier. Where its own hole is spread and not trapped, that state takes the change of the one without it.", "As the Fermi level rises through the gap, the defect's charge seems to go from +1 to 0, then −1, then −2. (+1/0) isn't settled, and came out 1.41 eV above the valence-band top and 4.38 eV below the conduction-band bottom. (0/−1) isn't settled, and came out 2.36 eV above the valence-band top and 3.43 eV below the conduction-band bottom. (−1/−2) lies 3.28 eV above the valence-band top and 2.51 eV below the conduction-band bottom.", "Counting from the valence-band top, the study from r²SCAN's energies, in the same gap, has (+2/+1) at 0.20 eV; (+1/0) at 1.69 eV; (0/−1) unsettled at 2.54 eV; (−1/−2) at 3.72 eV. That study's energy at a charge of −1 isn't plain r²SCAN's, whose self-interaction tends to spread a carrier. The trapped hole's energy is taken from its orbital, as calculated in the same structure without that carrier. Not all of that study's levels are settled.", "At a charge of −2, it has 4 N at 1.94 Å, where B had 4 N at 1.56 Å. At a charge of −1, with one unpaired electron and 74% of the atoms' spin on one Ag and two N, it has 4 N at 1.92 Å, where B had 4 N at 1.56 Å. At a charge of 0, with two unpaired electrons and 60% of the atoms' spin on one Ag and two N, it has 4 N at 1.91 Å, where B had 4 N at 1.56 Å. At a charge of +1, with three unpaired electrons and 72% of the atoms' spin on one Ag and four N, it has 4 N at 1.91 Å, where B had 4 N at 1.56 Å.", "The defect's own relaxation in HSE06 gained 0.06 eV at +4, 0.02 eV at +3, 0.02 eV at +2, 0.01 eV at +1, 0.01 eV at 0, 0.01 eV at −1 and 0.01 eV at −2. With self-interaction taken out, the study in r²SCAN traps a hole 3.72 eV from the valence-band top, at a charge of −1. Methods can differ by half an eV or more on such a carrier, even on one structure.", "At a charge of −1 the defect can capture an electron from the conduction-band bottom, which frees 2.51 eV. The atoms then move, by 0.4 amu^½ Å in mass-weighted distance, and give 0.44 eV to phonons, so the emission peaks at 2.07 eV. That relaxation includes its change of +0.02 eV from the first supercell to the larger one in r²SCAN, since that cell changed the two charges' energies unequally. Of the first supercell's 0.42 eV, 0.17 eV is the correction for the cell's size, mostly for the ions' polarisation beyond it. The motion and its forces are only those within the cell. By the forces that set off that motion, the phonons' mean energy is 140 meV, and so the Huang–Rhys factor is 3.1. That makes the band 0.58 eV wide at half its height in the cold, and 0.59 eV at 300 K. The two states' parabolas cross 2.5 eV up, which is the classical barrier to capture without light. Any error in HSE06's gap passes into these energies. Stiff modes rule the phonons' mean energy, so the Huang–Rhys factor is a lower bound. This isn't the light of a transition within Ag's own d or f shells, which wasn't calculated. This hybrid's light, as it's calculated here, wasn't checked against measurement.", "Where Ag has a partly filled d or f shell, its levels are less sure, since its starting structures and spins come from semilocal functionals, and a hybrid too can misplace such a shell.", "HSE06 often makes so wide a gap too narrow, by a few tenths of an eV or, in the widest, by over 2 eV, so levels may lie further from one edge or both than is given, and one just inside the true gap may be missed.", "The search can miss holes that are trapped on separate anions, and the hybrid was given a further start for them only where its notes say so, on one choice of atoms. So a state with several holes may lie lower than any here, by some tenths of an eV or more, which would move or add levels on the valence band's side."], "on DD-RSH-CAM": ["Our DFT code then relaxed the perfect cell and nine of the defect's structures in DD-RSH-CAM, on the same lattice. The perfect cell's atoms hardly moved. The valence-band top is the perfect cell's highest level, moved by DD-RSH-CAM's step from its k-point to the true top, and the gap of 6.5 eV is DD-RSH-CAM's by our DFT code. DD-RSH-CAM's share of exact exchange falls from 100% at short range to 22% at long range, which is the inverse of the crystal's electronic permittivity, and is half way between at 0.3 Å.", "The study in r²SCAN has these doubts. At a charge of 0 the second hole comes out 1.18 eV less deep than the first, but from plain r²SCAN, which tends to spread such carriers. So that charge may well lie lower, and its energy and levels aren't settled. That charge may be the lowest in mid-gap, so the energy there isn't settled. Whether a charge more positive than 0 is stable isn't known, since that turns on an energy that this method can't give. The hybrid started only from its structures, so a level beside a charge of 0 isn't settled here either.", "At each structure's end our DFT code searched for a lower electronic state, with the net spin free. The atoms were held in that search, so it can miss a state that is lower only once they have moved. For the states that count it found none more than 0.03 eV lower.", "With r²SCAN, VASP also relaxed the states that are stable or nearly so in a larger supercell, of 280 atoms whose images lie 13.0 Å apart, and corrected them likewise. That changed their energies by −0.26 eV at +1, −0.18 eV at 0, −0.30 eV at −1 and −0.63 eV at −2. One more state was run in that cell, but at a charge of +2, a carrier that was held in the first cell didn't stay localised there by our test, which can be too strict, so its energy is less sure. DD-RSH-CAM wasn't run in that cell, and its energies at those charges are given the same changes. A still larger cell might move a level by up to as much again, either way. Any other charge takes the change of the nearest one that was repeated without a trapped carrier. Where its own hole is spread and not trapped, that state takes the change of the one without it.", "As the Fermi level rises through the gap, the defect's charge seems to go from +1 to 0, then −1, then −2. (+1/0) isn't settled, and came out 1.92 eV above the valence-band top and 4.62 eV below the conduction-band bottom. (0/−1) isn't settled, and came out 2.80 eV above the valence-band top and 3.74 eV below the conduction-band bottom. (−1/−2) lies 3.70 eV above the valence-band top and 2.84 eV below the conduction-band bottom.", "Counting from the valence-band top, the study from r²SCAN's energies, in HSE06's gap of 5.8 eV, has (+2/+1) at 0.20 eV; (+1/0) at 1.69 eV; (0/−1) unsettled at 2.54 eV; (−1/−2) at 3.72 eV. That puts (+2/+1) 5.59 eV, (+1/0) 4.10 eV and (−1/−2) 2.07 eV below HSE06's conduction-band bottom. That study's energy at a charge of −1 isn't plain r²SCAN's, whose self-interaction tends to spread a carrier. The trapped hole's energy is taken from its orbital, as calculated in the same structure without that carrier. Not all of that study's levels are settled.", "At a charge of −2, it has 4 N at 1.94 Å, where B had 4 N at 1.56 Å. At a charge of −1, with one unpaired electron and 76% of the atoms' spin on one Ag and two N, it has 4 N at 1.91 to 1.94 Å, where B had 4 N at 1.56 Å. At a charge of 0, with two unpaired electrons and 62% of the atoms' spin on one Ag and two N, it has 4 N at 1.92 Å, where B had 4 N at 1.56 Å. At a charge of +1, with three unpaired electrons and 74% of the atoms' spin on one Ag and four N, it has 4 N at 1.91 Å, where B had 4 N at 1.56 Å.", "The defect's own relaxation in DD-RSH-CAM gained 0.10 eV at +4, 0.03 eV at +3, 0.05 eV at +2, 0.02 eV at +1, 0.01 eV at 0, 0.01 eV at −1 and 0.01 eV at −2. With self-interaction taken out, the study in r²SCAN traps a hole 3.72 eV from the valence-band top, at a charge of −1. Methods can differ by half an eV or more on such a carrier, even on one structure.", "At a charge of −1 the defect can capture an electron from the conduction-band bottom, which frees 2.84 eV. The atoms then move, by 0.4 amu^½ Å in mass-weighted distance, and give 0.46 eV to phonons, so the emission peaks at 2.38 eV. That relaxation includes its change of +0.02 eV from the first supercell to the larger one in r²SCAN, since that cell changed the two charges' energies unequally. Of the first supercell's 0.44 eV, 0.17 eV is the correction for the cell's size, mostly for the ions' polarisation beyond it. The motion and its forces are only those within the cell. By the forces that set off that motion, the phonons' mean energy is 141 meV, and so the Huang–Rhys factor is 3.2. That makes the band 0.60 eV wide at half its height in the cold, and 0.60 eV at 300 K. The two states' parabolas cross 3.1 eV up, which is the classical barrier to capture without light. Any error in DD-RSH-CAM's gap passes into these energies. Stiff modes rule the phonons' mean energy, so the Huang–Rhys factor is a lower bound. This isn't the light of a transition within Ag's own d or f shells, which wasn't calculated. This hybrid's light, as it's calculated here, wasn't checked against measurement.", "Where Ag has a partly filled d or f shell, its levels are less sure, since its starting structures and spins come from semilocal functionals, and a hybrid too can misplace such a shell.", "The search can miss holes that are trapped on separate anions, and the hybrid was given a further start for them only where its notes say so, on one choice of atoms. So a state with several holes may lie lower than any here, by some tenths of an eV or more, which would move or add levels on the valence band's side."]}, "run_times": ["HSE06 single point, with a search for lower states, in our DFT code, 2 runs (128 atoms): 96 to 215 s each on 8 vCPUs (AMD EPYC).", "HSE06 relaxation, with a search for lower states, in our DFT code, 10 runs (128 atoms): 81 to 3,368 s each on 8 vCPUs (AMD EPYC, Intel Xeon).", "HSE06 band edges of the host in our DFT code (2 atoms): 5 s on 16 vCPUs (AMD EPYC).", "DD-RSH-CAM single point, with a search for lower states, in our DFT code, 2 runs (128 atoms): 127 to 271 s each on 8 vCPUs (AMD EPYC).", "DD-RSH-CAM relaxation, with a search for lower states, in our DFT code, 10 runs (128 atoms): 178 to 5,501 s each on 8 vCPUs (AMD EPYC, Intel Xeon).", "DD-RSH-CAM band edges of the host in our DFT code (2 atoms): 8 s on 16 vCPUs (AMD EPYC).", "HSE06 single point of a reference in our DFT code, 2 runs (1 to 12 atoms): 19 to 20 s each on 8 vCPUs (AMD EPYC).", "r²SCAN single point, with a search for lower states, in our DFT code, 6 runs (128 atoms): 38 to 338 s each on 8 vCPUs (AMD EPYC, Intel Xeon).", "r²SCAN single point of a reference in our DFT code, 2 runs (1 to 12 atoms): 3 to 7 s each on 8 vCPUs (AMD EPYC)."]}